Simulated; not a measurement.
{"formula": "CuSc5S8", "space_group": "F-43m", "property": "band gap", "method": {"name": "HSE06, without phonons or spin–orbit coupling, but for the values that name the coupling", "program": "dft", "known_error": "In our tests on 80 compounds of Cu or Ag, HSE06 missed the measured gap by 0.35 eV on average, and was usually too narrow."}, "structure": {"cell": {"a": 10.577}, "sites": [["Cu", "4a", 0, 0, 0], ["Sc", "4c", 0.25, 0.25, 0.25], ["Sc", "16e", 0.6304, 0.6304, 0.6304], ["S", "16e", 0.3832, 0.3832, 0.3832], ["S", "16e", 0.8715, 0.8715, 0.8715]], "relaxed_in": "r²SCAN", "starting_structure": "a calculated one from the Alexandria database"}, "values": {"band_gap_eV": 2.1, "gap_type": "direct", "valence_top_at": "Γ", "conduction_bottom_at": "Γ", "least_direct_gap_eV": 2.1, "band_gap_with_spin_orbit_eV": 2.07}, "ground_state": {"method": "r²SCAN", "program": "dft", "energy_above_hull_meV_per_atom": 40, "band_gap_eV": 1.23, "magnetic_order": "none"}, "notes_on_the_results": {"notes": ["The gap with spin–orbit coupling is HSE06's, less the 0.03 eV that the coupling takes from the gap in r²SCAN on this structure."]}, "run_times": {"this_property": ["HSE06 single point (14 atoms, 4×4×4 k-mesh): 18 s on 16 vCPUs (AMD EPYC).", "r²SCAN+SOC single point with band energies (14 atoms, 3×3×3 k-mesh, with a search for the band edges over many further k-points): 27 s on 16 vCPUs (AMD EPYC).", "Together these used 12 vCPU-minutes.", "Of these, the runs added for a study of the band edges with spin–orbit coupling (methods run: r²SCAN+SOC) used 7.2 vCPU-minutes.", "A calculation may also rest on runs that weren't added for it."]}}